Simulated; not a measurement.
{"formula": "Fe3SnV2(PO4)6", "space_group": "P1", "property": "relaxed structure and formation energy", "method": {"name": "r²SCAN+U (U = 2.5 eV on Fe and 1 eV on V)", "program": "dft", "known_error": "On oxides and halides with a U in our tests, it missed measured formation enthalpies by 0.03 eV per atom and volumes by 1% on average. Its competing phases and elements may have used any of our builds. Put on one zero, their energies agreed within 0.13 meV per atom in nine of ten, but about one magnetic run in fifty ended in another state."}, "notes": ["A learned potential took the relaxation's first steps, and DFT finished it. No distortion of lower symmetry was looked for, except any that an order of spins or orbitals brings, so the crystal may be unstable against one.", "The values with spin–orbit coupling rest on a further run, with no atom moved and the spins started along c. All the others leave it out.", "The hull is built from a list of measured and predicted phases of these elements, in the same method. Most of those were relaxed by a learned potential and then loosely by DFT, which in a few left the potential's cell as it was.", "The energies of the metals with a U, and of O₂, F₂ and Cl₂, each have a shift that is fitted to measured formation enthalpies.", "The states at the Fermi level are averaged over about 0.1 eV.", "A label such as Fe1 counts that element's sites, in the structure's order.", "r²SCAN+U can choose the wrong magnetic order, or give one to a crystal that really has none.", "With a U, an order of the d orbitals can distort a crystal far more than it really does."], "caution": "Some of these results are doubtful; see the notes after them.", "structure": {"cell": {"a": 8.44, "b": 8.45, "c": 8.48, "alpha": 61.06, "beta": 61.1, "gamma": 61.2}, "sites": [["Fe", "1a", 0, 0, 0], ["Fe", "1a", 0.2087, 0.209, 0.2058], ["Fe", "1a", 0.4993, 0.5013, 0.4999], ["Sn", "1a", 0.7101, 0.7123, 0.71], ["V", "1a", 0.3532, 0.3546, 0.3529], ["V", "1a", 0.8579, 0.8598, 0.8568], ["P", "1a", 0.108, 0.808, 0.3967], ["P", "1a", 0.3056, 0.6027, 0.9042], ["P", "1a", 0.3964, 0.1095, 0.805], ["P", "1a", 0.6019, 0.9051, 0.3041], ["P", "1a", 0.8061, 0.3975, 0.107], ["P", "1a", 0.9045, 0.3072, 0.601], ["O", "1a", 0.0337, 0.8512, 0.2453], ["O", "1a", 0.1045, 0.2953, 0.4448], ["O", "1a", 0.1096, 0.7613, 0.9176], ["O", "1a", 0.1765, 0.9625, 0.3582], ["O", "1a", 0.2456, 0.0346, 0.8459], ["O", "1a", 0.2622, 0.6075, 0.4139], ["O", "1a", 0.2928, 0.4446, 0.1015], ["O", "1a", 0.3559, 0.1773, 0.96], ["O", "1a", 0.3555, 0.5362, 0.7446], ["O", "1a", 0.4128, 0.2656, 0.6058], ["O", "1a", 0.4455, 0.1038, 0.2906], ["O", "1a", 0.4598, 0.6721, 0.8708], ["O", "1a", 0.5342, 0.7466, 0.3509], ["O", "1a", 0.5991, 0.9514, 0.7908], ["O", "1a", 0.6045, 0.4132, 0.2615], ["O", "1a", 0.6706, 0.8683, 0.4595], ["O", "1a", 0.7469, 0.3564, 0.5315], ["O", "1a", 0.7618, 0.9181, 0.1089], ["O", "1a", 0.7923, 0.601, 0.9494], ["O", "1a", 0.8491, 0.2471, 0.0314], ["O", "1a", 0.8679, 0.4609, 0.672], ["O", "1a", 0.9176, 0.1102, 0.7588], ["O", "1a", 0.9487, 0.7942, 0.5986], ["O", "1a", 0.9598, 0.357, 0.1772]], "relaxed_in": "r²SCAN+U (U = 2.5 eV on Fe and 1 eV on V)", "before_relaxation": {"source": "a calculated one from the Alexandria database", "space_group": "R3", "cell": {"a": 8.673, "c": 20.896}, "sites": [["Fe", "3a", 0, 0, 0], ["Fe", "3a", 0, 0, 0.2077], ["Fe", "3a", 0, 0, 0.4989], ["Sn", "3a", 0, 0, 0.7092], ["V", "3a", 0, 0, 0.353], ["V", "3a", 0, 0, 0.8568], ["P", "9b", 0.004, 0.7081, 0.1036], ["P", "9b", 0.0353, 0.3673, 0.2695], ["O", "9b", 0.0044, 0.2081, 0.6658], ["O", "9b", 0.0103, 0.8076, 0.1642], ["O", "9b", 0.0118, 0.1779, 0.2782], ["O", "9b", 0.0147, 0.8328, 0.7798], ["O", "9b", 0.1399, 0.6755, 0.7095], ["O", "9b", 0.1426, 0.4673, 0.211], ["O", "9b", 0.1668, 0.4864, 0.5955], ["O", "9b", 0.1677, 0.6807, 0.0948]]}}, "values": {"formation_energy_eV_per_atom": -2.291, "energy_above_hull_meV_per_atom": 53, "band_gap_eV": 0.0, "states_at_fermi_level_per_eV_per_atom": 0.25, "unenhanced_sommerfeld_coefficient_mJ_per_K2_per_mol_of_atoms": 0.58, "density_g_per_cm3": 3.63, "volume_Å3_per_atom": 12.18, "magnetic_order": "ferrimagnetic", "kind_of_order_is_decided_in_this_method": false, "net_moment_μB_per_formula_unit": 0.0, "formation_energy_with_spin_orbit_eV_per_atom": -2.29, "band_gap_with_spin_orbit_eV": 0.0, "states_at_fermi_level_with_spin_orbit_per_eV_per_atom": 0.25, "dimensions_of_bonding": 3, "is_polar": true, "nearest_neighbours_Å": {"P–O": 1.51, "Fe–O": 1.92, "Sn–O": 1.97, "V–O": 2.08}, "neighbours": {"Fe1, Fe2 and Fe3": "6 O at 1.92 to 2.13 Å [FeO₆ octahedron, uneven bonds, angles 75 to 101°]", "Sn": "6 O at 1.97 to 2.09 Å [SnO₆ octahedron, angles 78 to 101°]", "V1": "6 O at 2.08 to 2.13 Å", "V2": "6 O at 2.08 to 2.20 Å", "P1, P2, P3, P4, P5 and P6": "4 O at 1.51 to 1.58 Å", "O1, O4, O5, O8, O9, O13, O17, O20 and O24": "1 P at 1.51 Å and 1 Fe at 1.92 Å (P–O–Fe 149 to 156°)", "O2, O3, O6, O7, O10, O11, O15, O18 and O22": "1 P at 1.54 to 1.56 Å, 1 V at 2.08 to 2.13 Å and 1 Fe at 2.07 to 2.13 Å", "O12, O16 and O21": "1 P at 1.53 Å and 1 Sn at 1.97 to 1.98 Å (P–O–Sn 148 to 151°)", "O14, O19 and O23": "1 P at 1.58 Å, 1 Sn at 2.07 to 2.09 Å and 1 V at 2.19 to 2.20 Å"}, "shortest_distances_of_other_pairs_Å": {"Fe–V": 2.91, "Sn–V": 3.03}, "lowest_mixture_of_other_formulas": [{"formula": "Fe7(PO4)6", "space_group": "P-1", "share_of_atoms": 0.411, "formation_energy_eV_per_atom": -2.199, "structure_is_from": "the Materials Project"}, {"formula": "VPO4", "space_group": "Cmcm", "share_of_atoms": 0.267, "formation_energy_eV_per_atom": -2.574, "structure_is_from": "the Materials Project"}, {"formula": "SnP2O7", "space_group": "P-1", "share_of_atoms": 0.222, "formation_energy_eV_per_atom": -2.341, "structure_is_from": "the Materials Project"}, {"formula": "Fe(VO)2(PO4)2", "space_group": "P2_1/c", "share_of_atoms": 0.083, "formation_energy_eV_per_atom": -2.411, "structure_is_by_analogy": true}, {"formula": "SnO2", "space_group": "P4_2/mnm", "share_of_atoms": 0.017, "formation_energy_eV_per_atom": -1.968, "structure_is_from": "the Materials Project"}], "energy_above_that_mixture_meV_per_atom": 53}, "notes_on_the_results": {"notes": ["The crystal's structure is within 0.1 Å of space group R3.", "The crystal's relaxation began in space group R3 with 36 atoms in the primitive cell, and didn't keep that symmetry.", "Through its 6 O, each Fe shares a face with 1 V, and corners with 6 P. Through its 6 O, Sn shares a face with 1 V, and corners with 6 P. Through its 6 O, V1 shares faces with 2 Fe, and corners with 6 P. Through its 6 O, V2 shares faces with 1 Fe and 1 Sn, and corners with 6 P. Through its 4 O, each P shares corners with 3 Fe, 1 Sn and 2 V.", "The formation energy is relative to Fe's fitted energy, grey Sn, V's fitted energy, black P (measured enthalpies usually start from red P or else from white P, which lies higher) and O₂'s fitted energy.", "No other structure of this formula was found to lie lower.", "The magnetic order is undecided, since the lowest states are too close to rank with confidence.", "Occupations of the d shells' natural orbitals, out of 1 for each spin, with U = 2.5 eV on Fe and 1 eV on V: Fe1, majority 1.00, 0.99 × 4 and minority 0.22, 0.21, 0.11 × 2, 0.08; Fe2, majority 1.00, 0.99 × 4 and minority 0.21 × 2, 0.11 × 2, 0.07; Fe3, majority 1.00, 0.99 × 4 and minority 0.21 × 2, 0.11, 0.10, 0.08; V1, majority 0.99, 0.98, 0.39, 0.19, 0.18 and minority 0.16, 0.15, 0.05, 0.04 × 2. Other sites are left out.", "The electrons with a U may settle in several states, and this is the lowest that a search found in this cell. The orbitals with a U have less symmetry than the starting structure, and the atoms were free to follow.", "Any gap is under 0.05 eV. Its Fermi level lies about 0.1 eV above a gap of about 0.4 eV, with 1 electron between them for every 36 atoms, and less than 0.1 eV below a gap of about 0.9 eV, with 1 hole between them for every 36 atoms.", "The crystal comes out as a metal with its U, which suits insulators: a U favours moments, and an order of charges or orbitals that would open a gap can be missed."]}, "run_times": {"relaxation_and_ground_state": ["The learned potential PET-OMat, first guess at the structure, which DFT may not use (36 atoms): 12 s on 4 vCPUs (Intel Xeon).", "r²SCAN+U single point (36 atoms, 3×3×3 k-mesh, spin-polarised): 47 s on 16 vCPUs (AMD EPYC).", "r²SCAN+U search for the lowest filling of the orbitals, 3 runs (36 atoms, spin-polarised, light settings): from 7.4 min to 28 min (both of those: 8 k-points) on 4 vCPUs (AMD EPYC), summing to 59 min.", "r²SCAN+U single point, 54 runs: from 33 s (36 atoms, 3×3×3 k-mesh, spin-polarised, light settings) to 5.8 min (72 atoms, 108 k-points, spin-polarised) on 16 vCPUs (AMD EPYC), summing to 77 min.", "r²SCAN+U relaxation, 9 runs (spin-polarised): from 5.7 min (36 atoms, 6×6×6 k-mesh, 2 steps) to 24 min (72 atoms, 60 k-points, 12 steps) on 16 vCPUs (AMD EPYC), summing to 96 min.", "r²SCAN+U single point with band energies, 2 runs (36 atoms, 6×6×6 k-mesh, spin-polarised): 3.4 min (bands at 29 k-points) and 5.8 min (bands at 261 k-points) on 16 vCPUs (AMD EPYC).", "r²SCAN+U single point with density of states (36 atoms, 60 k-points, 480-point k-mesh for the density of states, spin-polarised): 6.2 min on 16 vCPUs (AMD EPYC).", "r²SCAN+U+SOC single point with density of states (36 atoms, 60 k-points, 480-point k-mesh for the density of states): 95 min on 16 vCPUs (AMD EPYC).", "Together these used 80 vCPU-hours."]}}